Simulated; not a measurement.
{"formula": "SmAgS2", "space_group": "P4_32_12", "property": "effective masses", "method": {"name": "r²SCAN without spin–orbit coupling or phonons, as the bare bands' conductivity masses, averaged over each edge's carriers at 300 K", "program": "Our DFT code and BoltzTraP2 26.3.1", "known_error": "We have no test with 4f electrons in the core, and in our tests against HSE06 with spin–orbit coupling, r²SCAN's mean masses were 8% off for the electrons of 12 semiconductors and 13% off for the holes of nine, which were mostly too light."}, "notes": ["A carrier's mass is the harmonic mean over directions.", "The distance to the next band is the least at one k-point, among the states within 0.1 eV of the edge.", "Real 4f levels, which are left out, can lie within the gap, and then take the place of a band edge.", "Coordinates of k are in the reciprocal axes of the conventional cell.", "The remaining notes are on the crystal's structure and ground state.", "Sm is calculated as trivalent, with its 4f electrons held in the core, so their moment and levels are left out. Its PAW file is pslibrary's, regenerated with an added f projector that was set by agreement with VASP.", "Sm's empty 4f level may really lie below the conduction band, and narrow the gap.", "r²SCAN puts Cu's and Ag's filled d levels too high, so such a compound's gap is typically 0.6 to 1.1 eV too narrow, and can close."], "structure": {"cell": {"a": 7.769, "c": 12.74}, "sites": [["Ag", "8b", 0.0169, 0.258, 0.3054], ["Sm", "8b", 0.001, 0.2499, 0.8724], ["S", "8b", 0.0259, 0.2248, 0.6518], ["S", "8b", 0.0328, 0.2825, 0.0929]], "relaxed_in": "r²SCAN", "starting_structure": "a calculated one from the Materials Project"}, "values": {"electron_mass_mₑ": 0.86, "electron_masses_by_direction_mₑ": {"in the ab plane": 0.66, "along c": 2.1}, "electron_density_of_states_mass_mₑ": 1.1, "effective_density_of_conduction_states_at_300_K_per_cm3": 2.7e+19, "conduction_bottom_at": "Γ", "distance_to_the_next_conduction_band_eV": 0.0, "hole_mass_mₑ": 1.5, "hole_masses_by_direction_mₑ": {"in the ab plane": 1.4, "along c": 1.9}, "hole_density_of_states_mass_mₑ": 2.8, "effective_density_of_valence_states_at_300_K_per_cm3": 1.2e+20, "valence_top_at": "near k = (0, 0, 0.33)", "distance_to_the_next_valence_band_eV": 0.0}, "ground_state": {"method": "r²SCAN", "program": "our DFT code", "energy_above_hull_meV_per_atom": 4, "magnetic_order_without_4f_moments": "none"}, "notes_on_the_results": {"notes": ["The remaining notes are on the crystal's structure and ground state.", "The crystal's relaxation began in space group P2_1 with 32 atoms in the primitive cell, and ended within 0.03 Å of the higher symmetry of space group P4_32_12."]}, "run_times": {"this_property": ["Our DFT code, r²SCAN single point with band energies, 7 runs (32 atoms, 18 k-points): from 13 s (bands at 1 k-point) to 3.8 min (bands at 255 k-points) on 16 vCPUs (AMD EPYC), summing to 18 min.", "BoltzTraP2, band interpolation and Boltzmann transport (32 atoms, 9 bands, 611 irreducible k-points): 9 s on 4 vCPUs (Intel Xeon).", "Together these used 4.8 vCPU-hours."]}}